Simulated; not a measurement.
{"formula": "Y3ZnN", "space_group": "Pnma", "property": "vacancy", "of": {"defect": "Zn vacancy", "charge": 0}, "method": {"name": "r²SCAN supercell, relaxed in a fixed cell", "program": "dft", "known_error": "In 25 pure metals the vacancy's energy was 0.3 eV from the measured one on average and up to 1.1 eV off; no alloy or metallic compound was checked, and of magnetic compounds only two oxides, whose O vacancies were 0.3 and 0.9 eV too high."}, "notes": ["It is in a supercell of 60 atoms that repeats every 9.5 Å.", "Its cell was run without spin, so no moment was looked for.", "In the compound the chemical potential of Zn is at most its element's, and wherever it is lower, the vacancy costs less by as much."], "caution": "The crystal's structure or ground state is in some doubt; see the notes after the results.", "values": {"formation_energy_with_its_atom_put_in_its_element_eV": 2.59, "the_same_with_no_atom_moved_eV": 2.8, "element_as": "hcp Zn (space group P6_3/mmc)", "change_of_net_moment_muB": null}, "structure": {"cell": {"a": 6.754, "b": 9.478, "c": 6.641}, "sites": [["Y", "4c", 0.0068, 0.25, 0.0819], ["Y", "8d", 0.2365, 0.041, 0.7358], ["Zn", "4c", 0.4854, 0.25, 0.9876], ["N", "4a", 0, 0, 0]], "relaxed_in": "r²SCAN", "starting_structure": "a calculated one from the Alexandria database"}, "ground_state": {"method": "r²SCAN", "program": "dft", "energy_above_hull_meV_per_atom": 0, "magnetic_order": "none"}, "notes_on_the_results": {"notes": ["Relaxing moves the nearest atoms: 6 Y by between 0.20 Å inwards and 0.07 Å outwards.", "A learned potential (PET-OMat) gave DFT its first guess, and found no other low minimum by pushing the atoms around this vacancy.", "The remaining notes are on the crystal's structure and ground state.", "The ground state's bands, in r²SCAN, touch or overlap only slightly, and that functional can close a real gap."]}, "run_times": {"this_property": ["The learned potential PET-OMat, relaxations of a supercell with a vacancy (59 atoms, 1 defect position): 23 s on 16 vCPUs (Intel Xeon).", "r²SCAN relaxation in a fixed cell, 2 runs (12 k-points, 5 steps): 60 s (60 atoms) and 68 s (59 atoms) on 16 vCPUs (Intel Xeon).", "r²SCAN single point, 3 runs: from 26 s (20 atoms, 36 k-points) to 5.5 min (20 atoms, 360 k-points) on 4 vCPUs (Intel Xeon), summing to 7.3 min.", "r²SCAN single point, 2 runs (120 k-points): 1.7 min (59 atoms) and 3.6 min (60 atoms) on 16 vCPUs.", "Together these used 2.6 vCPU-hours.", "Its runs, timed or not, include those on the perfect crystal, but not any shared ones behind its element's energy."]}}